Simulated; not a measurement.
{"formula": "K8Sb2Te", "space_group": "Immm", "property": "effective masses", "method": {"name": "r²SCAN+rVV10 without spin–orbit coupling or phonons, as the bare bands' conductivity masses, averaged over each edge's carriers at 300 K", "program": "The DFT code and BoltzTraP2 26.3.1", "known_error": "We have no test on bands as narrow as its holes', whose masses depend strongly on the functional, and whose real carriers often hop as small polarons, while in our tests the electrons' masses of 12 semiconductors were 8% off HSE06's."}, "notes": ["A carrier's mass is the harmonic mean over directions.", "The distance to the next band is the least at one k-point, among the states within 0.1 eV of the edge.", "Spin–orbit coupling on its heavy atoms can change the masses markedly.", "Coordinates of k are in the reciprocal axes of the conventional cell.", "The remaining notes are on the crystal's structure and ground state.", "Without spin–orbit coupling, a narrow gap in r²SCAN+rVV10 of a compound of Sb, Te, Hg or Tl can be too wide as well as too narrow."], "values": {"electron_mass_mₑ": 0.21, "electron_masses_by_direction_mₑ": {"along a": 0.21, "along b": 0.22, "along c": 0.22}, "electron_density_of_states_mass_mₑ": 0.21, "effective_density_of_conduction_states_at_300_K_per_cm3": 2.3e+18, "conduction_bottom_at": "Γ", "distance_to_the_next_conduction_band_eV": 0.9, "hole_mass_mₑ": 3.2, "hole_masses_by_direction_mₑ": {"along a": 1.5, "along c": 7.0, "along b": 7.5}, "hole_density_of_states_mass_mₑ": 5.3, "effective_density_of_valence_states_at_300_K_per_cm3": 3.1e+20, "valence_top_at": "zone-boundary point k = (0, 0, 1)", "distance_to_the_next_valence_band_eV": 0.01}, "structure": {"cell": {"a": 5.873, "b": 8.299, "c": 17.674}, "sites": [["K", "4g", 0, 0.2794, 0], ["K", "4i", 0, 0, 0.1819], ["K", "8l", 0, 0.2346, 0.3466], ["Sb", "4j", 0.5, 0, 0.3204], ["Te", "2b", 0, 0.5, 0.5]], "relaxed_in": "r²SCAN+rVV10", "starting_structure": "a calculated one from the Alexandria database"}, "ground_state": {"method": "r²SCAN+rVV10", "program": "dft", "energy_above_hull_meV_per_atom": 2, "magnetic_order": "none"}, "run_times": {"this_property": ["r²SCAN+rVV10 single point with band energies, 6 runs (11 atoms, 24 k-points): from 7 s (bands at 30 k-points) to 25 s (bands at 320 k-points) on 16 vCPUs, summing to 1.7 min.", "BoltzTraP2, band interpolation and Boltzmann transport (11 atoms, 5 bands, 413 irreducible k-points): 9 s on 4 vCPUs (AMD EPYC).", "Together these used 27 vCPU-minutes."]}}